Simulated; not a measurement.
{"formula": "YFeAl11", "space_group": "C2/m", "property": "altermagnetism and spin splitting", "method": {"name": "r²SCAN", "program": "dft", "known_error": "Its classing of a given order agreed with a second analysis for all 137 antiferromagnets in our tests, so it is as sure as the calculated order and structure."}, "notes": ["The remaining notes are on the crystal's structure and ground state.", "r²SCAN puts the magnetic metals Cr, Fe and Co too low in energy beside many of their compounds, so one that has been made can seem unstable, most of all where that element is among its competing phases.", "r²SCAN can give a metal moments that are too large, or that the real one lacks, and can choose the wrong order."], "values": {"is_altermagnet": false, "largest_spin_moment_within_a_sphere_μB": 1.71}, "structure": {"cell": {"a": 5.133, "b": 12.556, "c": 7.049, "beta": 110.1}, "sites": [["Y", "2a", 0, 0, 0], ["Fe", "2d", 0, 0.5, 0.5], ["Al", "2c", 0, 0, 0.5], ["Al", "4e", 0.25, 0.25, 0], ["Al", "8j", 0.1065, 0.3925, 0.2284], ["Al", "8j", 0.1909, 0.1727, 0.3604]], "relaxed_in": "r²SCAN", "starting_structure": "a calculated one from the Alexandria database"}, "ground_state": {"method": "r²SCAN", "program": "dft", "energy_above_hull_meV_per_atom": 59, "magnetic_order": "antiferromagnetic"}, "notes_on_the_results": {"notes": ["In the calculated order, spins are parallel out to 5.13 Å, and opposed in all of the Fe–Fe pairs at 6.78 Å and in all at 7.05 Å. The real crystal's pattern can be another.", "It isn't an altermagnet, since a translation takes one spin's atoms to the other's, which makes the two spins' bands the same at every k-point. None of the orders that were searched is one."]}}